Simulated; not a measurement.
{"formula": "Ag6ZnSb", "space_group": "P-1", "property": "relaxed structure and formation energy", "method": {"name": "r²SCAN", "program": "dft", "known_error": "On alloys and other crystals with few anions or none in our tests, it missed measured formation enthalpies by 0.05 eV per atom and volumes by 1.5% on average. Its competing phases and elements may have used any of our builds. Put on one zero, their energies agreed within 0.13 meV per atom in nine of ten, but about one magnetic run in fifty ended in another state."}, "notes": ["A learned potential took the relaxation's first steps, and DFT finished it. No distortion of lower symmetry was looked for, except any that an order of spins or orbitals brings, so the crystal may be unstable against one.", "The values with spin–orbit coupling rest on a further run, with no atom moved. All the others leave it out.", "The hull is built from a list of measured and predicted phases of these elements, in the same method. Most of those were relaxed by a learned potential and then loosely by DFT, which in a few left the potential's cell as it was.", "In our tests the cohesive energies of 22 transition metals missed by 0.4 eV per atom on average, and a compound carries its elements' errors in proportion.", "The states at the Fermi level are averaged over about 0.1 eV.", "A label such as Ag1 counts that element's sites, in the structure's order.", "The formation energy is relative to fcc Ag, hcp Zn and rhombohedral Sb.", "Our list of phases has no other structure of this formula, so none was compared."], "values": {"formation_energy_eV_per_atom": 0.08, "energy_above_hull_meV_per_atom": 105, "cohesive_energy_eV_per_atom": 2.57, "band_gap_eV": 0.0, "states_at_fermi_level_per_eV_per_atom": 0.25, "unenhanced_sommerfeld_coefficient_mJ_per_K2_per_mol_of_atoms": 0.6, "density_g_per_cm3": 9.22, "volume_Å3_per_atom": 18.79, "magnetic_order": "none", "formation_energy_with_spin_orbit_eV_per_atom": 0.081, "band_gap_with_spin_orbit_eV": 0.0, "states_at_fermi_level_with_spin_orbit_per_eV_per_atom": 0.25, "dimensions_of_bonding": 3, "is_polar": false, "nearest_neighbours_Å": {"Ag–Zn": 2.69, "Ag–Ag": 2.74, "Ag–Sb": 2.89}, "neighbours": {"Ag1": "2 Zn at 2.73 and 3.34 Å, 8 Ag at 2.84 to 3.11 Å and 2 Sb at 2.90 and 2.94 Å", "Ag2": "1 Zn at 2.69 Å, 7 Ag at 2.74 to 3.11 Å and 2 Sb at 2.89 and 3.21 Å", "Ag3": "7 Ag at 2.74 to 2.98 Å, 2 Zn at 2.79 and 2.87 Å and 2 Sb at 3.05 and 3.26 Å", "Zn": "10 Ag (8 at 2.69 to 2.87 and 2 at 3.34 Å)", "Sb": "12 Ag at 2.89 to 3.26 Å"}, "lowest_mixture_of_other_formulas": [{"formula": "Ag", "share_of_atoms": 0.625}, {"formula": "Ag2Zn", "space_group": "P-62m", "share_of_atoms": 0.188, "formation_energy_eV_per_atom": -0.038, "structure_is_from": "Alexandria"}, {"formula": "ZnSb2", "space_group": "P2_1/c", "share_of_atoms": 0.188, "formation_energy_eV_per_atom": -0.097, "structure_is_by_analogy": true}], "energy_above_that_mixture_meV_per_atom": 105}, "structure": {"cell": {"a": 4.959, "b": 5.391, "c": 5.685, "alpha": 92.65, "beta": 95.12, "gamma": 96.13}, "sites": [["Ag", "2i", 0.0219, 0.4267, 0.7596], ["Ag", "2i", 0.2467, 0.946, 0.6007], ["Ag", "2i", 0.4651, 0.7483, 0.0282], ["Zn", "1a", 0, 0, 0], ["Sb", "1h", 0.5, 0.5, 0.5]], "relaxed_in": "r²SCAN", "before_relaxation": {"source": "a calculated one from the Alexandria database", "space_group": "P-1", "cell": {"a": 5.32, "b": 5.33, "c": 5.459, "alpha": 92.96, "beta": 94.27, "gamma": 94.27}, "sites": [["Ag", "2i", 0.0338, 0.4387, 0.7533], ["Ag", "2i", 0.2476, 0.9614, 0.5741], ["Ag", "2i", 0.4364, 0.7507, 0.0382], ["Zn", "1a", 0, 0, 0], ["Sb", "1h", 0.5, 0.5, 0.5]]}}, "notes_on_the_results": {"notes": ["No lower state came from starting with parallel spins."]}, "run_times": {"relaxation_and_ground_state": ["The learned potential PET-MAD, first guess at the structure, which DFT may not use (8 atoms): 13 s on 4 vCPUs (AMD EPYC).", "r²SCAN single point, 2 runs (8 atoms): 19 s (60 k-points, spin-polarised) and 20 s (224 k-points, light settings) on 4 vCPUs (Intel Xeon).", "r²SCAN single point, 3 runs (8 atoms): from 12 s (224 k-points, spin-polarised, light settings) to 23 s (600 k-points) on 16 vCPUs (Intel Xeon), summing to 48 s.", "r²SCAN relaxation, 2 runs (8 atoms): 44 s (280 k-points, 13 steps) and 79 s (600 k-points, 9 steps) on 16 vCPUs (Intel Xeon).", "r²SCAN single point with band energies (8 atoms, 300 k-points, bands at 754 k-points): 34 s on 16 vCPUs (Intel Xeon).", "r²SCAN single point with density of states (8 atoms, 126 k-points, 1,008-point k-mesh for the density of states): 15 s on 16 vCPUs (Intel Xeon).", "r²SCAN+SOC single point with density of states (8 atoms, 126 k-points, 1,008-point k-mesh for the density of states): 83 s on 16 vCPUs (Intel Xeon).", "Together these used 84 vCPU-minutes."]}}